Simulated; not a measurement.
{"formula": "Ba(BF4)2", "space_group": "C2/m", "property": "shifts of the vibrations at Γ with pressure", "method": {"name": "harmonic modes at Γ, from force constants by perturbation theory in r²SCAN, in cells with 2% less and more volume, with the shape and atoms relaxed", "program": "The DFT code, with our own scripts for the modes and their slopes", "known_error": "In our tests on 14 insulators without moments, half of 62 measured slopes, all under 10 cm⁻¹ per GPa, were met within 0.4, and nine in ten within 1.1."}, "notes": ["A Grüneisen parameter is −d ln ν/d ln V, and a slope is that times the frequency over the bulk modulus, both at zero pressure and 0 K.", "In our tests, two codes' Grüneisen parameters differed by up to 0.15 for lines above 170 cm⁻¹, and mostly by up to 0.4 for those from 90 to 150, and none under 90 was compared. For a line near 90 cm⁻¹ that pressure softens fast, they were −5.9 and −4.4.", "Polar modes are taken at their transverse frequencies.", "The cell's angles change too, so the axes' changes needn't add up to the volume's.", "The remaining notes are on the crystal's structure and ground state.", "The gap of a halide in r²SCAN is typically 25 to 35% too narrow, by our tests."], "structure": {"cell": {"a": 12.531, "b": 5.024, "c": 4.746, "beta": 111.95}, "sites": [["Ba", "2a", 0, 0, 0], ["B", "4i", 0.3481, 0, 0.2873], ["F", "4i", 0.2293, 0, 0.1421], ["F", "4i", 0.4004, 0, 0.0686], ["F", "8j", 0.1153, 0.2711, 0.5345]], "relaxed_in": "r²SCAN", "starting_structure": "a measured one from the Crystallography Open Database"}, "values": {"highest_mode_slope_cm-1_per_GPa": 7.5, "highest_mode_gruneisen_parameter": 0.27, "least_gruneisen_parameter_of_modes_from_50_cm-1": -1.9, "modes": [{"frequency_cm-1": 54, "symmetry": "Bg", "allowed_in": "Raman", "gruneisen_parameter": 5.7, "slope_cm-1_per_GPa": 7.8, "kinetic_energy_and_motion": "F 96%; turns BF₄ groups"}, {"frequency_cm-1": 71, "symmetry": "Au", "allowed_in": "infrared", "gruneisen_parameter": 1.7, "slope_cm-1_per_GPa": 3.1, "kinetic_energy_and_motion": "F 73%, Ba 25%"}, {"frequency_cm-1": 77, "symmetry": "Bu", "allowed_in": "infrared", "gruneisen_parameter": 1.1, "slope_cm-1_per_GPa": 2.2, "kinetic_energy_and_motion": "F 57%, Ba 40%"}, {"frequency_cm-1": 81, "symmetry": "Bg", "allowed_in": "Raman", "gruneisen_parameter": -1.9, "slope_cm-1_per_GPa": -4.0, "kinetic_energy_and_motion": "F 99%; turns BF₄ groups"}, {"frequency_cm-1": 93, "symmetry": "Ag", "allowed_in": "Raman", "gruneisen_parameter": -0.5, "slope_cm-1_per_GPa": -1.2, "kinetic_energy_and_motion": "F 96%; turns BF₄ groups"}, {"frequency_cm-1": 107, "symmetry": "Bu", "allowed_in": "infrared", "gruneisen_parameter": 0.0, "slope_cm-1_per_GPa": 0.0, "kinetic_energy_and_motion": "F 78%, Ba 21%; turns BF₄ groups"}, {"frequency_cm-1": 120, "symmetry": "Au", "allowed_in": "infrared", "gruneisen_parameter": 2.8, "slope_cm-1_per_GPa": 8.6, "kinetic_energy_and_motion": "F 73%, Ba 25%"}, {"frequency_cm-1": 125, "symmetry": "Ag", "allowed_in": "Raman", "gruneisen_parameter": 2.3, "slope_cm-1_per_GPa": 7.4, "kinetic_energy_and_motion": "F 92%; shifts BF₄ groups"}, {"frequency_cm-1": 143, "symmetry": "Bu", "allowed_in": "infrared", "gruneisen_parameter": 2.1, "slope_cm-1_per_GPa": 7.7, "kinetic_energy_and_motion": "Ba 51%, F 46%"}, {"frequency_cm-1": 144, "symmetry": "Bg", "allowed_in": "Raman", "gruneisen_parameter": 3.1, "slope_cm-1_per_GPa": 11.1, "kinetic_energy_and_motion": "F 93%; shifts BF₄ groups"}, {"frequency_cm-1": 147, "symmetry": "Au", "allowed_in": "infrared", "gruneisen_parameter": 2.2, "slope_cm-1_per_GPa": 8.2, "kinetic_energy_and_motion": "F 94%; turns BF₄ groups"}, {"frequency_cm-1": 167, "symmetry": "Ag", "allowed_in": "Raman", "gruneisen_parameter": 1.6, "slope_cm-1_per_GPa": 6.9, "kinetic_energy_and_motion": "F 89%; shifts BF₄ groups"}, {"frequency_cm-1": 345, "symmetry": "Ag", "allowed_in": "Raman", "gruneisen_parameter": 0.23, "slope_cm-1_per_GPa": 1.9, "kinetic_energy_and_motion": "F 100%; bends BF₄ groups"}, {"frequency_cm-1": 353, "symmetry": "Bg", "allowed_in": "Raman", "gruneisen_parameter": 0.29, "slope_cm-1_per_GPa": 2.6, "kinetic_energy_and_motion": "F 100%; bends BF₄ groups"}, {"frequency_cm-1": 360, "symmetry": "Bu", "allowed_in": "infrared", "gruneisen_parameter": 0.17, "slope_cm-1_per_GPa": 1.5, "kinetic_energy_and_motion": "F 100%; bends BF₄ groups"}, {"frequency_cm-1": 368, "symmetry": "Au", "allowed_in": "infrared", "gruneisen_parameter": 0.31, "slope_cm-1_per_GPa": 2.9, "kinetic_energy_and_motion": "F 100%; bends BF₄ groups"}, {"frequency_cm-1": 511, "symmetry": "Bu", "allowed_in": "infrared", "gruneisen_parameter": 0.17, "slope_cm-1_per_GPa": 2.2, "kinetic_energy_and_motion": "F 92%; bends BF₄ groups"}, {"frequency_cm-1": 516, "symmetry": "Bu", "allowed_in": "infrared", "gruneisen_parameter": 0.23, "slope_cm-1_per_GPa": 2.9, "kinetic_energy_and_motion": "F 90%; bends BF₄ groups"}, {"frequency_cm-1": 521, "symmetry": "Ag", "allowed_in": "Raman", "gruneisen_parameter": 0.22, "slope_cm-1_per_GPa": 2.9, "kinetic_energy_and_motion": "F 92%; bends BF₄ groups"}, {"frequency_cm-1": 524, "symmetry": "Au", "allowed_in": "infrared", "gruneisen_parameter": 0.23, "slope_cm-1_per_GPa": 3.1, "kinetic_energy_and_motion": "F 92%; bends BF₄ groups"}, {"frequency_cm-1": 533, "symmetry": "Ag", "allowed_in": "Raman", "gruneisen_parameter": 0.23, "slope_cm-1_per_GPa": 3.1, "kinetic_energy_and_motion": "F 93%; bends BF₄ groups"}, {"frequency_cm-1": 534, "symmetry": "Bg", "allowed_in": "Raman", "gruneisen_parameter": 0.27, "slope_cm-1_per_GPa": 3.6, "kinetic_energy_and_motion": "F 93%; bends BF₄ groups"}, {"frequency_cm-1": 779, "symmetry": "Bu", "allowed_in": "infrared", "gruneisen_parameter": 0.26, "slope_cm-1_per_GPa": 5.1, "kinetic_energy_and_motion": "F 99%; stretches B–F symmetrically"}, {"frequency_cm-1": 785, "symmetry": "Ag", "allowed_in": "Raman", "gruneisen_parameter": 0.29, "slope_cm-1_per_GPa": 5.6, "kinetic_energy_and_motion": "F 99%; stretches B–F symmetrically"}, {"frequency_cm-1": 989, "symmetry": "Bu", "allowed_in": "infrared", "gruneisen_parameter": 0.09, "slope_cm-1_per_GPa": 2.1, "kinetic_energy_and_motion": "B 80%, F 20%; stretches B–F antisymmetrically"}, {"frequency_cm-1": 995, "symmetry": "Ag", "allowed_in": "Raman", "gruneisen_parameter": 0.18, "slope_cm-1_per_GPa": 4.6, "kinetic_energy_and_motion": "B 80%, F 20%; stretches B–F antisymmetrically"}, {"frequency_cm-1": 1041, "symmetry": "Bg", "allowed_in": "Raman", "gruneisen_parameter": 0.13, "slope_cm-1_per_GPa": 3.4, "kinetic_energy_and_motion": "B 81%, F 19%; stretches B–F antisymmetrically"}, {"frequency_cm-1": 1048, "symmetry": "Au", "allowed_in": "infrared", "gruneisen_parameter": 0.12, "slope_cm-1_per_GPa": 3.1, "kinetic_energy_and_motion": "B 81%, F 19%; stretches B–F antisymmetrically"}, {"frequency_cm-1": 1083, "symmetry": "Bu", "allowed_in": "infrared", "gruneisen_parameter": 0.32, "slope_cm-1_per_GPa": 8.6, "kinetic_energy_and_motion": "B 79%, F 21%; stretches B–F antisymmetrically"}, {"frequency_cm-1": 1108, "symmetry": "Ag", "allowed_in": "Raman", "gruneisen_parameter": 0.27, "slope_cm-1_per_GPa": 7.5, "kinetic_energy_and_motion": "B 81%, F 19%; stretches B–F antisymmetrically"}], "bulk_modulus_GPa": 40, "percent_change_of_axes_for_1_percent_of_volume": {"a": 0.27, "b": 0.25, "c": 0.62}}, "ground_state": {"method": "r²SCAN", "program": "dft", "energy_above_hull_meV_per_atom": 0, "magnetic_order": "none"}, "notes_on_the_results": {"notes": ["A separate calculation of its harmonic spectrum, by frozen waves, found no imaginary mode at its own wavevectors."]}, "run_times": {"this_property": ["r²SCAN relaxation in a fixed cell, 9 runs (11 atoms, 256 k-points): from 6 s (4 steps) to 11 s (5 steps) on 16 vCPUs (AMD EPYC), summing to 82 s.", "r²SCAN DFPT Γ-point phonons with their ground state, 3 runs (11 atoms, 64 k-points): 12 to 15 s each on 16 vCPUs (AMD EPYC), summing to 40 s.", "Together these used 33 vCPU-minutes."]}}